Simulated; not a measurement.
{"step": "CH3OH* → CH3* + OH*", "covered_by": "PF3*, 3 in the cell, or 2.9 a nm²", "face": "Ir(111)", "about": "Part of a network of reactions for the thermal atomic layer deposition of Ir on itself. The slab was cut from the crystal at rev-vdW-DF2's lattice (a = 3.859 Å), and is 11.1 Å thick, with its lowest 67% of atoms held. In rev-vdW-DF2's tests of this slab with Cl, CO and an adatom, a finer k-mesh than the energies' moved an energy of adsorption by up to 0.02 eV (1.0%), a wider cell (where the site was the same) by 0.05 eV (2.3%), and more held layers by 0.06 eV (2.9%), where the percentages are of those energies' mean size.", "method": "Plane-wave PAW DFT in our DFT code. rev-vdW-DF2 made the structures and vibrations, from starts that learned potentials proposed, and r²SCAN+rVV10, optB88-vdW and RPBE are single points on those structures. optB88-vdW is close kin to rev-vdW-DF2, so their agreement shows little. RPBE has no dispersion, so it binds large fragments too weakly, to the slab and to each other. A star marks what is adsorbed. Energies are electronic, with no zero-point energy unless they say so. PET-MAD ran with D3 dispersion. The slab is Ir96, with its lowest 64 atoms held, in a cell of 1.03 nm² by 27.5 Å, with a dipole correction. Its k-mesh is 2×2 shifted for structures and 3×3 shifted for energies, which are extrapolated from a Gaussian smearing of 0.2 eV. Each energy had a search for lower electronic states. rev-vdW-DF2's also tested for a magnet, and the other methods have spin only where it found one. In a bond or a structure the slab's atoms are marked (s) and the layer's (l), and z is from the slab's highest atom under the layer alone. Atoms count as bonded within 1.22 times the sum of their covalent radii plus 0.1 Å, and hollows of different stacking aren't told apart. Wavenumbers are with the slab held still, so by the reduced mass the stretch of a bond to one of its atoms is too low, by up to about half where that atom is much the lighter. The layer is held still too, so the stretch of a heavy atom's bond to one of its light atoms can be several times too low. The layer's copies are spectators, and whatever the equation names is added to them. Every structure has that same count, which stay whole on the slab but are arranged anew, and its energy is taken against the layer alone, as its own search arranged it, which needn't be the lowest way. What is added can squeeze the spectators into the rest of a small cell, which can cost more than on a wide face at this coverage. Only a metal atom that is added, bare or in a complex, may bond to spectators, and not if one of its ligands is their like. Any other bond to one counts as another species, and so as another step. Whether such a layer would form, or last at a process's temperature, isn't tested here. Each reactant and product is at its lowest found, in a cell of its own with the whole layer.", "the_layer_alone_in_rev-vdW-DF2": {"copies_by_their_bonds": {"P to 1 Ir": 3}}, "search": "The learned potential PET-MAD began 18 scans and 40 guesses with the bonds half made, tried tops in 80 further arrangements of the spectators, and refined the lowest. DFT tried 1 of its lowest paths, and a lower one may exist. Moves between sites, of the spectators too, are taken to be faster than the step.", "known_errors": ["Against 15 barriers of small molecules on Ru, Rh, Ir and NiAl, derived from measurements (three are those of functionals that match molecular beams, one of them RPBE), the mean absolute error was 0.41 eV (46% of the mean size) in rev-vdW-DF2, 0.50 (55%) in r²SCAN+rVV10, 0.35 (39%) in optB88-vdW and 0.16 (18%) in RPBE. On average rev-vdW-DF2 put the 7 from the gas 0.56 eV (77%) too low, the 5 splittings on the surface 0.29 eV (31%) too low and the 3 recombinations 0.28 eV (22%) too high. In rev-vdW-DF2, 29 differences between them of over 0.2 eV (0.87 on average) were 58% off, and 86% had the right sign. So rev-vdW-DF2 missed our pass mark (0.2 eV and 25%, with differences under 50% off and 85% right in sign). RPBE met it. Trends between faces are barely tested. No measured case had a halogen, a precursor or a large ligand, or was on Mo or a silicide.", "That check is of clean faces. Among spectators only two values were checked, water's binding among O on Ru and CO's barrier to burning among O on Rh (with 0.44 of a layer, against the measured 0.5), and the mean absolute error was 0.18 eV (20% of the mean size) in rev-vdW-DF2, 0.33 (37%) in r²SCAN+rVV10, 0.18 (21%) in optB88-vdW and 0.27 (30%) in RPBE. These are too few for a pass.", "A lower arrangement may exist. A fragment that is no step's reactant has seldom had such a start.", "Of 161 random states and tops on covered faces, a search twice as long from another seed found one lower by over 0.1 eV for 29 (18%), by 1.12 eV at most, and only a higher one for 25. It found one for 1 of the 2 that had none.", "In 14 random cases with no spin in the narrower cells, VASP's r²SCAN+rVV10 gave the saddles' heights over their two ends within 0.008 eV of this program's on average (1.0% of their mean size), and 0.04 eV at worst."], "outcome": "The top is a saddle that was converged on DFT's forces, with a negative curvature along its mode. DFT relaxations from its two sides gave the structures before and after it. Those could stop at 0.05 eV/Å, so either may be a shelf and no true minimum.", "top_above_the_reactants_eV": {"covered": {"rev-vdW-DF2": 1.95, "r²SCAN+rVV10": 2.09, "optB88-vdW": 1.96, "RPBE": 2.15, "range": "0.20 eV, 10% of their mean size (0.14 eV without RPBE)"}, "clean": {"rev-vdW-DF2": 2.15, "r²SCAN+rVV10": 2.31, "optB88-vdW": 2.13, "RPBE": 2.28}}, "top_above_the_free_molecule_eV": {"covered": {"rev-vdW-DF2": 1.2, "r²SCAN+rVV10": 1.16, "optB88-vdW": 1.14, "RPBE": 2.13, "range": "0.99 eV, 70% of their mean size (0.06 eV without RPBE)", "signs": "agree"}, "clean": {"rev-vdW-DF2": 1.44, "r²SCAN+rVV10": 1.41, "optB88-vdW": 1.41, "RPBE": 2.24}}, "top_above_the_products_eV": {"covered": {"rev-vdW-DF2": 1.97, "r²SCAN+rVV10": 2.19, "optB88-vdW": 1.98, "RPBE": 2.0, "range": "0.22 eV, 11% of their mean size (0.22 eV without RPBE)"}, "clean": {"rev-vdW-DF2": 2.18, "r²SCAN+rVV10": 2.41, "optB88-vdW": 2.16, "RPBE": 2.17}}, "reaction_energy_eV": {"covered": {"rev-vdW-DF2": -0.01, "r²SCAN+rVV10": -0.1, "optB88-vdW": -0.02, "RPBE": 0.16, "range": "0.26 eV, of values near zero (0.09 eV without RPBE)", "signs": "differ, but only by RPBE's"}, "clean": {"rev-vdW-DF2": -0.03, "r²SCAN+rVV10": -0.1, "optB88-vdW": -0.03, "RPBE": 0.11}}, "rise_of_the_top_from_the_clean_face_eV": {"rev-vdW-DF2": -0.25, "r²SCAN+rVV10": -0.25, "optB88-vdW": -0.27, "RPBE": -0.11, "range": "0.16 eV, 73% of their mean size (0.02 eV without RPBE)", "signs": "agree"}, "rates": {"about": "By transition-state theory, at kT/h over the highest in free energy of the top and the two sides, with no tunnelling, diffusion or count of equivalent paths. Where two fragments meet, a constant is per site, and is to be multiplied by both coverages. The adsorbate's atoms vibrate harmonically on a rigid slab, with imaginary modes and those under 50 cm⁻¹ raised to that, which understates the entropy of what is loosely bound. They leave out the layer's own vibrations and the entropy of its arrangements.", "°C": [200, 300, 400], "forward": {"rev-vdW-DF2_zero_point_change_to_the_top_eV": -0.15, "rev-vdW-DF2_prefactor_over_the_top_at_300_°C_per_s": "9.1e+12", "log10_rate_constant_per_s": {"rev-vdW-DF2": [-6.3, -2.9, -0.4], "r²SCAN+rVV10": [-7.7, -4.0, -1.4], "optB88-vdW": [-6.4, -2.9, -0.5], "RPBE": [-8.5, -4.6, -1.9], "range": [2.2, 1.7, 1.5], "range_without_RPBE": [1.4, 1.1, 1.0]}}, "backward": {"rev-vdW-DF2_zero_point_change_to_the_top_eV": -0.05, "rev-vdW-DF2_prefactor_over_the_top_at_300_°C_per_s": "8.4e+12", "log10_rate_constant_per_s": {"rev-vdW-DF2": [-7.5, -3.9, -1.4], "r²SCAN+rVV10": [-9.9, -5.8, -3.0], "optB88-vdW": [-7.7, -4.0, -1.5], "RPBE": [-7.9, -4.2, -1.6], "range": [2.4, 1.9, 1.6], "range_without_RPBE": [2.4, 1.9, 1.6]}}, "from_the_gas": {"about": "Of an ideal gas that is trapped at every collision, and then either leaves or takes this step, on 15 sites a nm². It assumes a free way to where the path begins, which may be a ready hole in the layer, so the real chance may be orders of magnitude lower.", "collisions_per_site_and_s_at_10_Pa": [14000.0, 13000.0, 12000.0], "log10_chance_per_collision_if_the_way_in_is_free": {"rev-vdW-DF2": [-15.5, -13.2, -11.6], "r²SCAN+rVV10": [-15.1, -12.9, -11.4], "optB88-vdW": [-14.8, -12.7, -11.2], "RPBE": [-25.4, -21.4, -18.6], "range": [10.6, 8.7, 7.4], "range_without_RPBE": [0.7, 0.5, 0.4]}}}, "in_rev-vdW-DF2": {"apart": {"CH3OH*": "O to 1 Ir", "CH3*": "C to 1 Ir", "OH*": "O to 2 Ir"}, "along_the_path": {"before": {"eV_against_the_top_on_the_structures_mesh": -1.8, "parting_C1–O5_Å": 1.45, "bonded": "O to 1 Ir"}, "top": {"eV_against_the_top_on_the_structures_mesh": 0.0, "parting_C1–O5_Å": 2.08, "bonded": "O to 2 Ir"}, "after": {"eV_against_the_top_on_the_structures_mesh": -1.83, "parting_C1–O5_Å": 2.82, "bonded": "C to 1 Ir; O to 2 Ir"}}, "at_the_top": {"bonds_to_the_slab_Å": {"O5–Ir(s)": [2.21, 2.21]}, "own_bonds_Å": {"C1–H2": 1.09, "C1–H3": 1.09, "C1–H4": 1.09, "O5–H6": 0.99}, "bader_charge_e": -0.12, "bader_charges_e": {"C1": 0.01, "H2": 0.08, "H3": 0.07, "H4": 0.08, "O5": -0.93, "H6": 0.57}, "work_function_eV": {"the_layer_alone": 5.55, "with_it": 5.03}, "wavenumbers_cm-1": "547i 67 116 135 179 196 368 569 671 726 794 998 1351 1356 2960 3112 3185 3437", "to_the_nearest_spectators_Å": ["H6–F(l) 2.19", "H6–F(l) 2.20", "H4–F(l) 3.58"], "structure_Å": "C1 0.00 0.00 2.58; H2 -0.05 0.99 2.12; H3 -0.91 -0.33 3.08; H4 0.96 -0.27 3.00; O5 -0.01 -1.80 1.53; H6 -0.01 -2.59 2.12; Ir(s) -1.38 -1.87 -0.21; Ir(s) 1.35 -1.87 -0.21; F(l) 1.54 -3.87 3.00; F(l) -1.58 -3.85 3.00; F(l) 4.26 1.14 2.93"}}, "run_times": ["a search for a fragment's layers with the learned potential PET-MAD (128 atoms): 2,328 s on 16 vCPUs (AMD EPYC).", "anneals by molecular dynamics, and relaxations with a learned potential, and not DFT (108 atoms): 124 s on one shared H100.", "relaxations with a learned potential, and not DFT (108 atoms): 2 s on one shared H100.", "rev-vdW-DF2 relaxation of a slab in our DFT code, 5 runs (108 atoms): 72 to 156 s each on 16 vCPUs (AMD EPYC).", "rev-vdW-DF2 single point on a slab in our DFT code, with a search for lower electronic states, 3 runs (108 to 114 atoms): 36 to 687 s each on 16 vCPUs (AMD EPYC, Intel Xeon).", "a search for a fragment's poses with the learned potential PET-MAD (102 atoms): 256 s on 16 vCPUs (AMD EPYC).", "a search for a step's saddles with the learned potential PET-MAD, 2 runs (102 to 114 atoms): 2,213 to 3,285 s each on 16 vCPUs (AMD EPYC).", "a search for a fragment's poses among spectators with the learned potential PET-MAD (114 atoms): 745 s on 16 vCPUs (Intel Xeon).", "rev-vdW-DF2 search for a saddle and its ends in our DFT code, with the learned potential PET-MAD choosing the steps (114 atoms): 969 s on 16 vCPUs (Intel Xeon).", "r²SCAN+rVV10 single point on a slab in our DFT code, with a search for lower electronic states, 2 runs (108 to 114 atoms): 253 to 408 s each on 16 vCPUs (AMD EPYC, Intel Xeon).", "optB88-vdW single point on a slab in our DFT code, with a search for lower electronic states, 2 runs (108 to 114 atoms): 64 to 171 s each on 16 vCPUs (AMD EPYC, Intel Xeon).", "RPBE single point on a slab in our DFT code, with a search for lower electronic states, 2 runs (108 to 114 atoms): 62 to 71 s each on 16 vCPUs (AMD EPYC).", "rev-vdW-DF2 force constants of an adsorbate by finite differences in our DFT code (114 atoms): 2,257 s on 16 vCPUs (Intel Xeon)."]}